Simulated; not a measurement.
{"material": "Fm-3m HoAs(100) on P-31m Ta₂N(11-2-1)", "family": "joints between two conductors", "design": {"substrate": "Ta2N", "film": "HoAs", "fit": 1}, "method": "One abrupt interface between two stoichiometric slabs in vacuum, at 0 K, with the film strained to the substrate. Indices are on the axes of each space group's standard setting. Each crystal was relaxed beforehand in r²SCAN+rVV10 in VASP. The learned potential PET-MAD ranked its faces and endings, and with D3 chose the arrangement, and but for magnetic metals and some other magnets set the film's thinning and inner displacements and each slab's far face, which DFT holds as they are. r²SCAN+rVV10 in our DFT code (PAW, 480 eV, dipole correction) relaxed up to 6 Å on each side of the interface, and the same atoms of each slab alone, for up to three pairs of endings. The values are those of the pair with the highest work of separation less the cost of its two cuts, which is the potential's less what the bare slabs gain in DFT.", "check_against_measurements": {"summary": "The works were compared with published values for 30 pairs. The 6 pairs of solid elements, whose values rest on estimated surface energies, were 0.27 J/m² off (root mean square), but the 24 of a metal on a carbide, nitride or boride, mostly measured as liquid drops and then raised by 28% (the median by which the solid metals' calculated surface energies exceed their liquids' measured surface tensions), were 1.3 J/m² too high on average, and their differences hardly beat predicting none (1.15 against 1.26 J/m²). The work functions of 41 faces, nearly all of elements, were 0.31 eV off, and 0.11 eV too low on average. Works between other compounds, and the distance, are unchecked. About a fifth of the library was added after this comparison: most of its magnets, ordered alloys and semimetals, every crystal of over 24 atoms, and those with Pr, Nd or a noble gas.", "properties": {"work of separation": {"bar": "missed, with an error in a change of 1.18 J/m², against a bar of 0.45 and 1.44 for predicting no change", "least_change_taken_as_resolved": "1.45 J/m²"}, "contact potential": {"bar": "missed, with an error in a change of 0.41 eV, against a bar of 0.30 and 0.82 for predicting no change", "least_change_taken_as_resolved": "0.45 eV"}}}, "known_limit": "Where our DFT code holds a lanthanide's 4f shell in the core, it uses pslibrary's PAW files with an added f projector. That projector was set by agreement with VASP, so a repeat in VASP isn't wholly independent.", "warnings": ["The 4f electrons of Ho are held in the core, as for a trivalent atom, by pslibrary's PAW files with an added f projector that was set by agreement with VASP.", "Nothing tests how far the two crystals would react in time, or whether this interface could be grown. Other faces, endings or oxygen contents can give very different values."], "caution": "Some of these results are doubtful; see the notes after them.", "substrate": {"formula": "Ta2N", "space_group": "P-31m", "lattice_lengths_A": [5.279, 5.279, 4.923], "face": "(11-2-1)", "cells_in_the_ending": 1, "outer_planes_before_relaxing": "Ta₃N₂, Ta₃ at 0.4 Å, N at 1.3 Å, Ta₃N₂ at 2.4 Å", "on_the_relaxed_bare_face": "each element's outermost atom lies at a depth of 0.0 Å for N and 0.2 Å for Ta", "bare_work_function_eV": 4.33}, "film": {"formula": "HoAs", "space_group": "Fm-3m", "lattice_lengths_A": [5.763, 5.763, 5.763], "face": "(100)", "cells_in_the_ending": 1, "outer_planes_before_relaxing": "HoAs, HoAs at 2.9 Å", "on_the_relaxed_bare_face": "each element's outermost atom lies at a depth of 0.0 Å for As and 0.2 Å for Ho", "note": "The lattice lengths are the unstrained crystal's, and the bare levels the strained film's.", "bare_work_function_eV": 3.99}, "fit": "9 cells of HoAs(100) on 3 of Ta₂N(11-2-1), with [01-3] along [1-100], in 153.2 Å² and 207 atoms; the film is strained by +4.2% and −1.6% in the plane and −0.1% along its normal", "values": {"work_of_separation_J_per_m2": 2.05, "shortest_distance_across_A": 2.42, "contact_potential_eV": -0.34}, "standard_errors": {"contact_potential_eV": 0.07}, "definitions": {"work_of_separation_J_per_m2": "The energy to part the interface into two relaxed slabs, with the film still strained.", "shortest_distance_across_A": "The shortest distance between an atom of the substrate and one of the film.", "contact_potential_eV": "The film's work function less the substrate's, on the bare faces that join.", "standard_errors": "Rough allowances for tied endings, a field in a slab, charge in r²SCAN's bands or a semimetal's gap on the k-mesh. They aren't statistical, and leave out the method's own error."}, "search": ["the learned potential PET-MAD, with D3's dispersion, relaxed 32 placings of 2 pairs of endings, and has a work of separation of 2.24 J/m² for this one", "Ta₂N ends, before relaxing and in one cell of its face, in Ta₃N₂, Ta₃ at 0.4 Å, N at 1.3 Å, Ta₃N₂ at 2.4 Å", "HoAs ends, before relaxing and in one cell of its face, in HoAs, HoAs at 2.9 Å", "the potential has no spin, and was given Y in place of Ho"], "other_endings": ["in the same DFT with Ta₂N ending in N, Ta₃N₂ at 1.1 Å, Ta₃ at 1.3 Å, N at 2.3 Å, which ranks 0.35 J/m² behind: contact potential −0.22 eV and work of separation 1.72 J/m², with a bare work function of 4.21 eV for Ta₂N and Ho–N nearest across (its joined cell's furthest atom, of As, moved 0.53 Å)"], "bonding": "shortest distance across 2.42 Å (Ho–N, the film's atom first); contacts within 1.17 times their covalent radii and 0.7 Å of both atoms' shortest: Ho–N 2.0 per nm² at 2.42–3.08 Å, As–Ta 15.0 per nm² at 2.65–3.31 Å, Ho–Ta 9.1 per nm² at 3.07–3.44 Å", "structure": {"cell_A": [[5.791, 7.076, 0.0], [-15.864, 7.076, 0.0], [0.0, 0.0, 35.84]], "symbols": "N Ta Ta Ta N N Ta Ta Ta N Ta Ta Ta N N Ta Ta Ta N Ta Ta Ta N N Ta Ta Ta N Ta Ta Ta N N Ta Ta Ta N Ta Ta Ta N N Ta Ta Ta N Ta Ta Ta N N Ta Ta Ta N Ta Ta Ta N N Ta Ta Ta N Ta Ta Ta N N Ta Ta Ta N Ta Ta Ta N N Ta Ta Ta N Ta Ta Ta N N Ta Ta Ta N Ta Ta Ta N N Ta Ta Ta N Ta Ta Ta N N Ta Ta Ta N Ta Ta Ta N N Ta Ta Ta N Ta Ta Ta N N Ta Ta Ta N Ta Ta Ta N N Ta Ta Ta Ho As Ho As Ho As Ho As Ho As Ho As Ho As Ho As Ho As Ho As Ho As Ho As Ho As Ho As Ho As Ho As Ho As Ho As Ho As Ho As Ho As Ho As Ho As Ho As Ho As Ho As Ho As Ho As Ho As Ho As Ho As Ho As Ho As Ho As Ho As Ho As", "substrate_atoms": 135, "positions_from_the_learned_potential_A": [[-9.53, 13.71, 7.12], [-2.3, 7.79, 7.93], [-11.45, 5.52, 8.06], [-7.67, 10.14, 8.05], [-4.45, 7.61, 7.91], [-2.54, 9.94, 7.91], [-4.63, 9.71, 8.35], [-8.54, 5.01, 8.2], [-6.59, 7.39, 8.2], [-6.16, 10.95, 9.25], [-7.68, 12.2, 10.15], [-2.42, 9.85, 10.22], [-4.34, 7.5, 10.22], [-8.39, 4.91, 10.37], [-6.47, 7.25, 10.37], [-10.04, 14.13, 10.56], [-6.65, 9.38, 10.57], [-4.71, 11.74, 10.57], [-2.85, 8.25, 11.56], [-4.33, 9.45, 12.53], [-6.26, 7.09, 12.53], [-8.19, 4.73, 12.53], [-6.46, 9.23, 12.72], [-4.52, 11.58, 12.74], [-6.66, 11.38, 12.91], [-10.55, 6.65, 12.92], [-8.59, 9.0, 12.88], [-8.13, 12.59, 13.88], [-9.62, 13.76, 14.89], [-4.37, 11.43, 14.9], [-6.22, 9.09, 14.86], [-10.33, 6.48, 15.09], [-8.4, 8.82, 14.99], [-3.3, 8.66, 15.25], [-8.61, 10.97, 15.16], [-12.47, 6.25, 15.32], [-4.82, 9.86, 16.27], [-6.34, 11.04, 17.27], [-8.14, 8.74, 17.01], [-10.17, 6.35, 17.22], [-8.48, 10.82, 17.28], [-12.31, 6.14, 17.59], [-8.66, 12.9, 17.53], [-5.28, 8.19, 17.54], [-3.31, 10.64, 17.53], [-0.89, 6.64, 7.12], [-9.52, 7.79, 7.93], [2.99, 5.52, 8.06], [0.98, 3.06, 8.05], [-11.66, 7.61, 7.91], [-9.76, 9.94, 7.91], [-11.85, 9.71, 8.35], [-9.97, 12.08, 8.2], [-13.81, 7.39, 8.2], [2.49, 3.87, 9.25], [0.96, 5.12, 10.15], [-9.64, 9.85, 10.22], [-11.55, 7.5, 10.22], [-9.82, 11.99, 10.37], [-13.69, 7.25, 10.37], [-1.4, 7.05, 10.56], [-13.87, 9.38, 10.57], [-11.93, 11.74, 10.57], [-10.07, 8.25, 11.56], [-11.54, 9.45, 12.53], [-13.47, 7.09, 12.53], [-9.61, 11.81, 12.53], [-13.68, 9.22, 12.71], [-11.74, 11.58, 12.71], [1.98, 4.28, 12.88], [3.92, 6.64, 12.91], [0.04, 1.92, 12.92], [0.51, 5.49, 13.84], [-0.96, 6.72, 14.81], [-11.54, 11.41, 14.85], [-13.5, 9.03, 14.85], [4.13, 6.48, 15.1], [0.22, 1.74, 15.07], [-10.57, 8.6, 15.24], [0.01, 3.89, 15.16], [1.99, 6.28, 15.14], [-12.05, 9.81, 16.2], [2.29, 4.0, 16.91], [0.42, 1.68, 17.2], [4.23, 6.15, 17.28], [0.22, 3.77, 17.32], [2.09, 6.07, 17.25], [0.02, 5.88, 17.4], [-12.65, 8.29, 17.59], [-10.53, 10.48, 17.51], [-8.1, 6.64, 7.12], [-0.87, 0.72, 7.93], [-4.23, 5.52, 8.06], [-6.24, 3.06, 8.05], [2.77, 7.61, 7.91], [-1.11, 2.86, 7.91], [-3.21, 2.63, 8.35], [-1.32, 5.01, 8.2], [0.63, 7.39, 8.2], [-4.73, 3.87, 9.25], [-6.26, 5.12, 10.15], [-0.99, 2.77, 10.22], [2.88, 7.5, 10.22], [-1.17, 4.91, 10.37], [0.75, 7.25, 10.37], [-8.61, 7.05, 10.56], [0.57, 9.38, 10.57], [-3.28, 4.66, 10.57], [-1.43, 1.17, 11.56], [-2.9, 2.37, 12.53], [0.96, 7.09, 12.53], [-0.97, 4.73, 12.53], [0.76, 9.23, 12.74], [-3.11, 4.51, 12.74], [-5.24, 4.29, 12.93], [-3.31, 6.65, 12.9], [-1.38, 9.03, 12.92], [-6.72, 5.49, 13.89], [-8.2, 6.68, 14.84], [-2.89, 4.32, 14.89], [1.0, 9.07, 14.9], [-3.09, 6.49, 15.03], [-1.15, 8.85, 15.07], [-1.9, 1.53, 15.33], [-7.15, 3.92, 15.31], [-5.24, 6.28, 15.22], [-3.35, 2.76, 16.32], [-4.85, 4.03, 17.15], [-0.91, 8.69, 17.17], [-2.91, 6.41, 17.08], [-6.96, 3.81, 17.56], [-5.06, 6.11, 17.36], [-7.23, 6.01, 17.65], [2.06, 8.13, 17.61], [-1.87, 3.66, 17.62], [3.13, 6.22, 28.58], [2.09, 3.46, 28.72], [2.09, 3.46, 25.79], [3.13, 6.21, 25.76], [3.14, 6.25, 22.88], [2.08, 3.48, 22.84], [2.1, 3.59, 19.98], [3.14, 6.39, 19.93], [-2.15, 8.57, 28.58], [-3.2, 5.82, 28.72], [-3.2, 5.82, 25.79], [-2.15, 8.57, 25.76], [-2.18, 8.55, 22.92], [-3.24, 5.81, 22.88], [-3.35, 5.72, 20.07], [-2.54, 8.4, 19.24], [-4.25, 3.07, 28.58], [0.49, 7.4, 28.72], [0.49, 7.39, 25.79], [-4.25, 3.07, 25.76], [-4.25, 3.05, 22.88], [0.48, 7.41, 22.93], [0.36, 7.42, 20.16], [-4.08, 2.97, 19.63], [-0.56, 4.64, 28.58], [-1.61, 1.89, 28.72], [-1.61, 1.89, 25.79], [-0.56, 4.64, 25.76], [-0.57, 4.65, 22.87], [-1.58, 1.91, 22.92], [-1.45, 1.82, 20.11], [-0.64, 4.72, 19.96], [-7.44, 10.93, 28.58], [-8.49, 8.18, 28.72], [-8.49, 8.18, 25.79], [-7.44, 10.93, 25.76], [-7.43, 10.95, 22.9], [-8.52, 8.18, 22.88], [-8.52, 8.23, 20.04], [-7.46, 10.98, 20.02], [-9.54, 5.43, 28.58], [-4.8, 9.75, 28.72], [-4.8, 9.75, 25.79], [-9.54, 5.43, 25.76], [-9.52, 5.42, 22.87], [-4.78, 9.74, 22.95], [-4.94, 9.8, 20.19], [-9.32, 5.37, 19.65], [-5.85, 7.0, 28.58], [-6.89, 4.25, 28.72], [-6.9, 4.25, 25.79], [-5.85, 7.0, 25.76], [-5.89, 6.99, 22.88], [-6.9, 4.2, 22.84], [-6.82, 3.92, 19.97], [-5.97, 6.99, 20.01], [-14.83, 7.79, 28.58], [-10.08, 12.11, 28.72], [-10.09, 12.11, 25.79], [-14.83, 7.79, 25.76], [-14.79, 7.8, 22.89], [-10.08, 12.14, 22.96], [-10.14, 12.17, 20.2], [-14.62, 7.76, 19.61], [-11.14, 9.36, 28.58], [-12.18, 6.61, 28.72], [-12.18, 6.61, 25.79], [-11.14, 9.36, 25.76], [-11.15, 9.37, 22.85], [-12.16, 6.63, 22.89], [-12.03, 6.42, 20.04], [-11.18, 9.36, 19.82]], "relaxed_positions_A": [[-9.53, 13.71, 7.12], [-2.3, 7.79, 7.93], [-11.45, 5.52, 8.06], [-7.67, 10.14, 8.05], [-4.45, 7.61, 7.91], [-2.54, 9.94, 7.91], [-4.63, 9.71, 8.35], [-8.54, 5.01, 8.2], [-6.59, 7.39, 8.2], [-6.16, 10.95, 9.25], [-7.68, 12.2, 10.15], [-2.42, 9.85, 10.22], [-4.34, 7.5, 10.22], [-8.39, 4.91, 10.37], [-6.47, 7.25, 10.37], [-10.04, 14.13, 10.56], [-6.65, 9.38, 10.57], [-4.71, 11.74, 10.57], [-2.85, 8.25, 11.56], [-4.33, 9.45, 12.53], [-6.26, 7.09, 12.53], [-8.19, 4.73, 12.53], [-6.46, 9.23, 12.72], [-4.53, 11.6, 12.74], [-6.66, 11.37, 12.89], [-10.54, 6.66, 12.91], [-8.59, 9.0, 12.88], [-8.11, 12.57, 13.89], [-9.59, 13.78, 14.84], [-4.33, 11.43, 14.89], [-6.22, 9.08, 14.84], [-10.31, 6.5, 15.07], [-8.41, 8.81, 14.99], [-3.29, 8.66, 15.22], [-8.61, 10.96, 15.16], [-12.45, 6.23, 15.3], [-4.8, 9.84, 16.25], [-6.33, 11.05, 17.22], [-8.06, 8.69, 17.02], [-10.12, 6.3, 17.22], [-8.44, 10.75, 17.25], [-12.29, 6.15, 17.57], [-8.66, 12.82, 17.5], [-5.26, 8.17, 17.52], [-3.32, 10.69, 17.53], [-0.89, 6.64, 7.12], [-9.52, 7.79, 7.93], [2.99, 5.52, 8.06], [0.98, 3.06, 8.05], [-11.66, 7.61, 7.91], [-9.76, 9.94, 7.91], [-11.85, 9.71, 8.35], [-9.97, 12.08, 8.2], [-13.81, 7.39, 8.2], [2.49, 3.87, 9.25], [0.96, 5.12, 10.15], [-9.64, 9.85, 10.22], [-11.55, 7.5, 10.22], [-9.82, 11.99, 10.37], [-13.69, 7.25, 10.37], [-1.4, 7.05, 10.56], [-13.87, 9.38, 10.57], [-11.93, 11.74, 10.57], [-10.07, 8.25, 11.56], [-11.54, 9.45, 12.53], [-13.47, 7.09, 12.53], [-9.61, 11.81, 12.53], [-13.68, 9.23, 12.73], [-11.75, 11.58, 12.73], [1.99, 4.28, 12.87], [3.94, 6.65, 12.9], [0.04, 1.93, 12.9], [0.52, 5.49, 13.84], [-0.95, 6.71, 14.79], [-11.5, 11.4, 14.87], [-13.47, 9.02, 14.87], [4.15, 6.49, 15.06], [0.24, 1.74, 15.05], [-10.56, 8.61, 15.25], [0.05, 3.9, 15.17], [2.0, 6.31, 15.12], [-12.02, 9.8, 16.27], [2.36, 4.04, 16.97], [0.41, 1.69, 17.17], [4.28, 6.22, 17.16], [0.29, 3.78, 17.32], [2.16, 6.11, 17.2], [0.08, 5.9, 17.37], [-12.69, 8.25, 17.58], [-10.48, 10.35, 17.57], [-8.1, 6.64, 7.12], [-0.87, 0.72, 7.93], [-4.23, 5.52, 8.06], [-6.24, 3.06, 8.05], [2.77, 7.61, 7.91], [-1.11, 2.86, 7.91], [-3.21, 2.63, 8.35], [-1.32, 5.01, 8.2], [0.63, 7.39, 8.2], [-4.73, 3.87, 9.25], [-6.26, 5.12, 10.15], [-0.99, 2.77, 10.22], [2.88, 7.5, 10.22], [-1.17, 4.91, 10.37], [0.75, 7.25, 10.37], [-8.61, 7.05, 10.56], [0.57, 9.38, 10.57], [-3.28, 4.66, 10.57], [-1.43, 1.17, 11.56], [-2.9, 2.37, 12.53], [0.96, 7.09, 12.53], [-0.97, 4.73, 12.53], [0.76, 9.23, 12.76], [-3.11, 4.51, 12.74], [-5.24, 4.29, 12.91], [-3.31, 6.65, 12.89], [-1.37, 9.03, 12.91], [-6.69, 5.48, 13.89], [-8.19, 6.68, 14.82], [-2.87, 4.34, 14.89], [0.99, 9.05, 14.91], [-3.08, 6.5, 15.04], [-1.16, 8.85, 15.06], [-1.9, 1.56, 15.28], [-7.14, 3.93, 15.31], [-5.23, 6.27, 15.25], [-3.33, 2.77, 16.34], [-4.85, 4.01, 17.17], [-0.95, 8.69, 17.17], [-2.83, 6.43, 17.13], [-6.97, 3.82, 17.55], [-5.01, 6.09, 17.36], [-7.2, 5.99, 17.65], [2.14, 8.16, 17.64], [-1.82, 3.64, 17.57], [3.0, 6.18, 28.5], [1.96, 3.43, 28.64], [1.96, 3.43, 25.71], [3.0, 6.18, 25.68], [3.01, 6.2, 22.84], [1.95, 3.43, 22.8], [1.86, 3.51, 19.96], [2.96, 6.33, 19.93], [-2.28, 8.54, 28.5], [-3.33, 5.79, 28.64], [-3.33, 5.79, 25.71], [-2.28, 8.54, 25.68], [-2.31, 8.53, 22.9], [-3.36, 5.78, 22.84], [-3.57, 5.64, 20.04], [-2.66, 8.41, 19.22], [-4.38, 3.03, 28.5], [0.36, 7.36, 28.64], [0.36, 7.36, 25.71], [-4.38, 3.03, 25.68], [-4.38, 3.0, 22.83], [0.34, 7.36, 22.88], [0.19, 7.36, 20.12], [-4.26, 2.89, 19.68], [-0.69, 4.61, 28.5], [-1.74, 1.86, 28.64], [-1.74, 1.85, 25.71], [-0.69, 4.61, 25.68], [-0.71, 4.6, 22.84], [-1.7, 1.86, 22.87], [-1.59, 1.78, 20.1], [-0.82, 4.67, 19.95], [-7.57, 10.9, 28.5], [-8.62, 8.14, 28.64], [-8.62, 8.14, 25.71], [-7.57, 10.9, 25.68], [-7.57, 10.93, 22.87], [-8.65, 8.14, 22.85], [-8.68, 8.17, 20.06], [-7.65, 10.94, 19.99], [-9.67, 5.39, 28.5], [-4.93, 9.72, 28.64], [-4.93, 9.72, 25.71], [-9.67, 5.39, 25.68], [-9.63, 5.37, 22.84], [-4.92, 9.71, 22.89], [-5.1, 9.82, 20.15], [-9.42, 5.34, 19.72], [-5.98, 6.97, 28.5], [-7.02, 4.21, 28.64], [-7.02, 4.21, 25.71], [-5.98, 6.96, 25.68], [-6.0, 6.96, 22.84], [-7.03, 4.16, 22.81], [-6.93, 3.88, 19.97], [-6.08, 7.0, 19.98], [-14.96, 7.75, 28.5], [-10.21, 12.08, 28.64], [-10.21, 12.08, 25.71], [-14.96, 7.75, 25.68], [-14.91, 7.75, 22.85], [-10.22, 12.09, 22.9], [-10.35, 12.13, 20.15], [-14.75, 7.68, 19.57], [-11.27, 9.32, 28.5], [-12.31, 6.57, 28.64], [-12.31, 6.57, 25.71], [-11.27, 9.32, 25.68], [-11.29, 9.32, 22.82], [-12.28, 6.58, 22.83], [-12.14, 6.32, 20.0], [-11.35, 9.3, 19.84]], "largest_force_eV_per_A": 0.071}, "notes_on_the_results": {"warnings": ["HoAs has few states at its Fermi level, which its faces, strain or doping can therefore move, and it's calculated without spin–orbit coupling. On this k-mesh its slab shows a gap of 0.14 eV, within which that level is unsure, and the standard errors allow half of it."]}, "run_times": ["structure search with the learned potential PET-MAD and D3 (207 atoms): 428 s on 16 vCPUs (AMD EPYC).", "r²SCAN+rVV10 relaxation of a slab in our DFT code, 5 runs (72 to 207 atoms): 137 to 1,327 s each on 16 vCPUs (AMD EPYC).", "r²SCAN+rVV10 single point of a slab in our DFT code, 5 runs (72 to 207 atoms): 58 to 988 s each on 16 vCPUs (AMD EPYC, Intel Xeon)."]}